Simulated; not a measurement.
{"formula": "CuAsS2", "space_group": "Pnma", "property": "Seebeck coefficient against doping and temperature", "of": {"carriers": "holes"}, "method": {"name": "Boltzmann equation at a constant relaxation time, on r²SCAN's bands with spin–orbit coupling and without rVV10", "program": "The DFT code and BoltzTraP2 26.3.1", "known_error": "In our tests on 18 doped crystals with gaps under 1 eV in r²SCAN, it missed 76 measured coefficients by 24 μV/K in the median, and nine in ten by under 100. Our checks add no k-points between the lines that a note describes, so a value can occasionally be off by several times what they show, above all where many bands cross near an edge, as in a supercell."}, "notes": ["The undoped values hang on the gap, and the coefficient above all on the assumption that electrons and holes have the same relaxation time. At 300 K they hold only for a perfect crystal, since a real one's defects can outnumber so few carriers.", "Each mass is that of one parabolic band with as many holes and the same conductivity or Seebeck coefficient. Those are of the holes alone, and count the undoped crystal's own among them.", "While one sign of carrier conducts, the coefficient depends on how the relaxation time changes with energy, and not on its length. The second set of values has scattering in proportion to the density of states, which in doped crystals missed measurements by more, nearly always falling short, and sometimes had the wrong sign.", "Doping only moves the Fermi level in the static crystal's bands, which is crude at 10²¹ per cm³. Phonon drag and polarons are left out, and whether the crystal can be so doped or so heated isn't calculated.", "The remaining notes are on the crystal's structure and ground state.", "r²SCAN+rVV10 puts Cu's and Ag's filled d levels too high, so such a compound's gap is typically 0.6 to 1.1 eV too narrow, and can close."], "caution": "Some of these results are doubtful; see the notes after them.", "structure": {"cell": {"a": 5.885, "b": 3.595, "c": 14.305}, "sites": [["Cu", "4c", 0.2448, 0.25, 0.1765], ["As", "4c", 0.2477, 0.25, 0.9298], ["S", "4c", 0.1208, 0.25, 0.5969], ["S", "4c", 0.3635, 0.25, 0.3265]], "relaxed_in": "r²SCAN+rVV10", "starting_structure": "a calculated one from the Alexandria database"}, "values": {"net_doping_per_cm3": [1e+18, 1e+19, 1e+20, 1e+21], "seebeck_coefficient_microvolt_per_K": {"300 K": [546, 348, 154, 70], "600 K": [-156, 343, 256, 131], "900 K": [-205, -130, 260, 179]}, "seebeck_coefficient_with_scattering_by_density_of_states_microvolt_per_K": {"300 K": [526, 328, 127, -16], "600 K": [-138, 299, 187, 31], "900 K": [-278, -220, 151, 80]}, "seebeck_coefficient_by_axis_microvolt_per_K": {"a": {"300 K": [570, 373, 185, 84], "600 K": [310, 462, 296, 144], "900 K": [215, 284, 349, 187]}, "b": {"300 K": [536, 338, 140, 60], "600 K": [-260, 285, 234, 124], "900 K": [-280, -226, 206, 175]}, "c": {"300 K": [586, 388, 194, 68], "600 K": [367, 463, 289, 129], "900 K": [286, 334, 340, 172]}}, "conductivity_over_relaxation_time_1e18_per_ohm_m_s": {"300 K": [0.031, 0.3, 2.8, 14], "600 K": [0.15, 0.25, 2.1, 15], "900 K": [1.2, 1.1, 1.9, 14]}, "conductivity_over_relaxation_time_by_axis_1e18_per_ohm_m_s": {"a": {"300 K": [0.016, 0.16, 1.6, 15], "600 K": [0.053, 0.17, 1.6, 14], "900 K": [0.38, 0.43, 1.5, 14]}, "b": {"300 K": [0.068, 0.67, 6.1, 21], "600 K": [0.36, 0.51, 4.0, 23], "900 K": [3.2, 2.7, 3.5, 23]}, "c": {"300 K": [0.0074, 0.075, 0.79, 7.2], "600 K": [0.024, 0.079, 0.75, 6.5], "900 K": [0.16, 0.18, 0.68, 5.9]}}, "undoped_seebeck_coefficient_microvolt_per_K": {"300 K": -360, "600 K": -265, "900 K": -212}, "undoped_seebeck_coefficient_with_scattering_by_density_of_states_microvolt_per_K": {"300 K": -162, "600 K": -247, "900 K": -283}, "undoped_seebeck_coefficient_by_axis_microvolt_per_K": {"a": {"300 K": 244, "600 K": 208, "900 K": 206}, "b": {"300 K": -456, "600 K": -349, "900 K": -285}, "c": {"300 K": 186, "600 K": 282, "900 K": 279}}, "undoped_conductivity_over_relaxation_time_1e18_per_ohm_m_s": {"300 K": 0.0006, "600 K": 0.16, "900 K": 1.3}, "undoped_conductivity_over_relaxation_time_by_axis_1e18_per_ohm_m_s": {"a": {"300 K": 0.00017, "600 K": 0.048, "900 K": 0.38}, "b": {"300 K": 0.0015, "600 K": 0.4, "900 K": 3.2}, "c": {"300 K": 8.3e-05, "600 K": 0.021, "900 K": 0.16}}, "undoped_carriers_of_each_sign_per_cm3": {"300 K": 6600000000000000.0, "600 K": 2e+18, "900 K": 1.8e+19}, "fermi_level_below_the_valence_band_top_eV": {"300 K": [-0.11, -0.05, 0.02, 0.17], "600 K": [-0.23, -0.15, -0.03, 0.14], "900 K": [-0.25, -0.23, -0.11, 0.1]}, "conductivity_mass_in_electron_masses": {"300 K": [0.92, 0.93, 1.0, 1.9], "600 K": [1.3, 1.3, 1.4, 1.9], "900 K": [1.6, 1.6, 1.7, 2.0]}, "seebeck_mass_in_electron_masses": {"300 K": [1.5, 1.5, 1.4, 2.4], "600 K": [1.6, 1.6, 1.7, 2.5], "900 K": [2.1, 2.1, 2.1, 2.7]}, "highest_power_factor_over_relaxation_time_1e10_W_per_m_K2_s": {"300 K": 7.0, "600 K": 25, "900 K": 45}, "doping_at_that_power_factor_per_cm3": {"300 K": 1e+21, "600 K": 1e+21, "900 K": 1e+21}, "seebeck_coefficient_at_that_power_factor_microvolt_per_K": {"300 K": 70, "600 K": 131, "900 K": 179}, "with_a_coefficient_of_at_least_100_microvolt_per_K": {"highest_power_factor_over_relaxation_time_1e10_W_per_m_K2_s": {"300 K": 6.8}, "doping_at_that_power_factor_per_cm3": {"300 K": 8e+19}, "seebeck_coefficient_at_that_power_factor_microvolt_per_K": {"300 K": 176}}, "gap_of_these_bands_eV": 0.49}, "ground_state": {"method": "r²SCAN+rVV10", "program": "dft", "energy_above_hull_meV_per_atom": 47, "magnetic_order": "none"}, "notes_on_the_results": {"notes": ["The undoped crystal's own electrons and holes change the coefficient by 10 μV/K or more up to 10¹⁹ per cm³ at 600 K and up to 10²⁰ at 900 K, and the second set's often at heavier doping and lower temperature too. Those values, of which some even have their sign reversed, hang on the gap, and on giving electrons and holes the same relaxation time. r²SCAN usually makes a gap too narrow.", "The bands have a gap of 0.49 eV, against a gap of 0.50 eV without spin–orbit coupling.", "The sums count the calculated bands' states within 1.2 eV of the band edges, with BoltzTraP2's limit on the Fermi function's argument (fd._FD_XMAX) set to 60. For the second set, our script finds the mean squared velocity at each energy in bins of 0.005 meV, on up to eight randomly shifted k-meshes.", "BoltzTraP2 interpolated the bands from 1,098 k-points that symmetry leaves distinct, and misses further points near the edges by about 1 meV. The crystal's lattice planes lie up to 14.3 Å apart, so each k-point near a band edge was put on a line of 16 across the zone, at right angles to those planes. As a check, the sums were repeated with lines of half as many, and with a Fourier series that is smoother from one line to the next, each time with other random shifts. That changes the given tables of Seebeck coefficients and conductivities by 5% or less, with a coefficient's size taken as at least 86 μV/K and at most 500.", "The values without an axis are for grains of all orientations side by side. It can conduct under 5% as well along c as it does at best, so the coefficient there is of little use, and a few carriers of the other sign can set it.", "The highest power factor is sought among the dopings of 10¹⁷ to 10²¹ per cm³ that give the coefficient the carriers' own sign, and leave the Fermi level within 0.5 eV of the gap. At 300, 600 and 900 K it is still rising at one of those limits. At 300 K its coefficient is under 100 μV/K in size, so the carriers' own conduction of heat would leave a poor thermoelectric."]}, "run_times": {"this_property": ["r²SCAN single point, 2 runs (16 atoms): 16 s (30 k-points) and 33 s (140 k-points) on 4 vCPUs (AMD EPYC).", "r²SCAN single point with band energies, 2 runs (16 atoms, 84 k-points): 15 s (bands at 108 k-points) and 17 s (bands at 38 k-points) on 16 vCPUs (AMD EPYC).", "r²SCAN single point with band energies (16 atoms, 84 k-points, bands at 20 k-points): 33 s on 4 vCPUs (AMD EPYC).", "r²SCAN+SOC single point with band energies, 5 runs (16 atoms, 80 k-points): from 38 s (bands at 36 k-points) to 96 s (bands at 172 k-points) on 16 vCPUs (Intel Xeon), summing to 6.1 min.", "r²SCAN+SOC single point with band energies, 3 runs (16 atoms, 80 k-points, bands at 205 k-points): 90 s to 4.2 min each on 16 vCPUs (Intel Xeon), summing to 8.2 min.", "BoltzTraP2, band interpolation and Boltzmann transport, 3 runs (16 atoms, 13 bands): from 44 s to 52 s (both of those: 1,098 irreducible k-points) on 4 vCPUs (AMD EPYC), summing to 2.4 min.", "Together these used 4.2 vCPU-hours."]}}